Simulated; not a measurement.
{"formula": "Ba2PtZn", "space_group": "Amm2", "property": "Bader charges", "method": {"name": "r²SCAN, with Bader's analysis of the density", "program": "our DFT code", "known_error": "In our tests on over 100 crystals, our DFT code's and VASP's mean charges of an element differed by 0.01 e in the median, and by about 0.3 e at most, in perchlorates, where our DFT code's match a calculation with all the electrons."}, "notes": ["A Bader charge is not an oxidation state: in a salt it's usually smaller, and in an alloy it also counts how the atoms share the space.", "Our own script averages the atoms' charges, and gives any maximum of the density on a bond between two like atoms of a non-metal or metalloid to those atoms.", "Electrons between the atoms, as in an electride, count as an atom's unless the density has a maximum there.", "The values leave out spin–orbit coupling."], "values": {"mean_charges_e": {"Ba": 1.09, "Pt": -1.63, "Zn": -0.56}, "mean_basin_volumes_Å3": {"Ba": 32.7, "Pt": 38.0, "Zn": 28.3}}, "structure": {"cell": {"a": 4.572, "b": 4.652, "c": 12.389}, "sites": [["Ba", "2a", 0, 0, 0], ["Ba", "2b", 0.5, 0, 0.2762], ["Pt", "2a", 0, 0, 0.6854], ["Zn", "2b", 0.5, 0, 0.5863]], "relaxed_in": "r²SCAN", "starting_structure": "a calculated one from the Alexandria database"}, "ground_state": {"method": "r²SCAN", "program": "our DFT code", "energy_above_hull_meV_per_atom": 43, "magnetic_order": "none"}, "notes_on_the_results": {"notes": ["The remaining notes are on the crystal's structure and ground state.", "The crystal lies 43 meV per atom above another structure of this formula, one from Alexandria in space group R3m."]}, "run_times": {"this_property": ["Our DFT code, r²SCAN single point with Bader charges (4 atoms, 1,600 k-points): 81 s on 4 vCPUs (Intel Xeon)."]}}